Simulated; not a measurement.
{"formula": "AgInS2", "space_group": "R-3m", "property": "core-level shift in X-ray photoemission", "of": {"line": "S 2p", "reference": "2H-TaS₂, in space group 194"}, "method": {"name": "r²SCAN without spin–orbit coupling, with a core electron taken out of one atom in a supercell of 64 atoms, and the valence electrons relaxed (ΔSCF). Our own script subtracts the reference crystal's result", "program": "VASP 6.6.1, with our DFT code and pydefect 0.10.1 for a charged supercell's images", "known_error": "In our tests on 31 lines of mostly covalent crystals with a gap and no oxygen or halogen, it missed the measured shifts by 0.3 eV on average, usually too high, and by about 0.9 in diamond, AlN and ZnS, while in ionic oxides most shifts were about 1 eV too high."}, "notes": ["The hole leaves the supercell charged. The screening part includes a correction of +0.20 eV for its periodic images, with the electrons' permittivity of 9.4 to 9.5 that our DFT code gives in r²SCAN.", "Counted from the valence band's top, as the known error's measurements of such crystals are too, a shift tells as much of that top as of the atom's charge. Counted from the Fermi level, as most spectra are, the line would lie higher by up to that top's real distance from the conduction band. The top is r²SCAN's, whose error differs between kinds of state, so a small shift between two crystals with unlike tops may be the functional's.", "A positive shift is a higher binding energy than the reference's. The initial-state part is from the level's depth in the ground state, and the screening part is positive where the hole is screened less well than in the reference. Satellites, vibrations and surfaces are left out.", "The level's depth is from the crystal's own cell, and the screening part from two runs of the supercell with the same settings, with the hole and without. There the hole's atom is a species of its own, and the others may have softer PAW files.", "The reference was calculated at its measured structure.", "The remaining notes are on the crystal's structure and ground state.", "The measured crystal that matches it was made under high pressure, and may be only metastable at normal pressure.", "A real form can lie above another if it is made at high pressure or temperature. DFT can also misrank two forms, as r²SCAN puts rutile above anatase, and hcp Co above bcc.", "r²SCAN puts Cu's and Ag's filled d levels too high, so such a compound's gap is typically 0.6 to 1.1 eV too narrow, and can close."], "values": {"binding_energy_from_the_valence_band_top_eV": 160.83, "binding_energy_shift_eV": 0.02, "initial_state_part_eV": -0.16, "screening_part_eV": 0.18, "counted_from": "the valence band's top", "reference_counted_from": "the Fermi level"}, "structure": {"cell": {"a": 3.787, "c": 19.266}, "sites": [["Ag", "3a", 0, 0, 0], ["In", "3b", 0, 0, 0.5], ["S", "6c", 0, 0, 0.2442]], "relaxed_in": "r²SCAN", "starting_structure": "a calculated one from the Materials Project"}, "ground_state": {"method": "r²SCAN", "program": "our DFT code", "energy_above_hull_meV_per_atom": 44, "magnetic_order": "none"}, "notes_on_the_results": {"notes": ["The remaining notes are on the crystal's structure and ground state.", "The crystal lies 44 meV per atom above another structure of this formula, a measured one (COD 1509402) in space group I-42d."]}, "run_times": {"this_property": ["Our DFT code, r²SCAN DFPT permittivity and Born charges with their ground state (4 atoms, 500 k-points, 2,916-point k-mesh for the density and further k-points of its own for the field's response): 17 s on 16 vCPUs (AMD EPYC).", "pydefect, image-charge correction: 2 s on 4 vCPUs (AMD EPYC).", "Its runs, timed or not, include those on its reference."]}}